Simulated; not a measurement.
{"formula": "LaPd4Ga8", "space_group": "I4/mmm", "property": "Bader charges", "method": {"name": "r²SCAN, with Bader's analysis of the density", "program": "our DFT code", "known_error": "In our tests on over 100 crystals, our DFT code's and VASP's mean charges of an element differed by 0.01 e in the median, and by about 0.3 e at most, in perchlorates, where our DFT code's match a calculation with all the electrons."}, "notes": ["Sites are numbered by element in the order of the structure's list, and are given only where an element's atoms differ by 0.05 e or more.", "A Bader charge is not an oxidation state: in a salt it's usually smaller, and in an alloy it also counts how the atoms share the space.", "Our own script averages the atoms' charges, and gives any maximum of the density on a bond between two like atoms of a non-metal or metalloid to those atoms.", "Electrons between the atoms, as in an electride, count as an atom's unless the density has a maximum there."], "structure": {"cell": {"a": 8.883, "c": 5.514}, "sites": [["La", "2a", 0, 0, 0], ["Pd", "8f", 0.25, 0.25, 0.25], ["Ga", "8i", 0.3517, 0, 0], ["Ga", "8j", 0.276, 0.5, 0]], "relaxed_in": "r²SCAN", "starting_structure": "a calculated one from the Alexandria database"}, "values": {"mean_charges_e": {"La": 1.47, "Pd": -0.68, "Ga": 0.16}, "charges_of_unlike_sites_e": {"Ga1": 0.12, "Ga2": 0.19}, "mean_basin_volumes_Å3": {"La": 21.2, "Pd": 18.0, "Ga": 15.5}}, "ground_state": {"method": "r²SCAN", "program": "our DFT code", "energy_above_hull_meV_per_atom": 80, "magnetic_order": "none"}, "run_times": {"this_property": ["Our DFT code, r²SCAN single point with Bader charges (13 atoms, 384 k-points): 71 s on 4 vCPUs (Intel Xeon)."]}}